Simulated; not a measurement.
{"formula": "Rb2Hg3Br8", "space_group": "C2/m", "property": "effective masses", "method": {"name": "r²SCAN+rVV10 without spin–orbit coupling or phonons, as the bare bands' conductivity masses, averaged over each edge's carriers at 300 K", "program": "The DFT code and BoltzTraP2 26.3.1", "known_error": "In our tests against HSE06 with spin–orbit coupling, r²SCAN's mean masses were 8% off for the electrons of 12 semiconductors and 13% off for the holes of nine, which were mostly too light."}, "notes": ["A carrier's mass is the harmonic mean over directions.", "The distance to the next band is the least at one k-point, among the states within 0.1 eV of the edge.", "Spin–orbit coupling on its heavy atoms can change the masses markedly.", "Coordinates of k are in the reciprocal axes of the conventional cell.", "The remaining notes are on the crystal's structure and ground state.", "The gap of a halide in r²SCAN+rVV10 is typically 25 to 35% too narrow, by our tests."], "caution": "The crystal's structure or ground state is in some doubt; see the notes after the results.", "structure": {"cell": {"a": 15.459, "b": 10.814, "c": 5.91, "beta": 107.62}, "sites": [["Rb", "4i", 0.2684, 0, 1.0068], ["Hg", "2a", 0, 0, 0], ["Hg", "4h", 0, 0.3106, 0.5], ["Br", "4i", 0.1213, 0, 0.3845], ["Br", "4i", 0.3949, 0, 0.6124], ["Br", "8j", 0.1077, 0.2339, 0.8902]], "relaxed_in": "r²SCAN+rVV10", "starting_structure": "a calculated one from the Open Quantum Materials Database"}, "values": {"electron_mass_mₑ": 0.57, "electron_masses_by_direction_mₑ": {"at 24° from [101]": 0.47, "along b": 0.61, "at 25° from [10−1]": 0.66}, "electron_density_of_states_mass_mₑ": 0.55, "effective_density_of_conduction_states_at_300_K_per_cm3": 1e+19, "conduction_bottom_at": "Γ", "distance_to_the_next_conduction_band_eV": 0.64, "hole_mass_mₑ": 2.2, "hole_masses_by_direction_mₑ": {"along b": 1.5, "along c": 1.6, "normal to the bc plane": 20}, "hole_density_of_states_mass_mₑ": 2.9, "effective_density_of_valence_states_at_300_K_per_cm3": 1.2e+20, "valence_top_at": "zone-boundary point k = (0, 0, 0.5)", "distance_to_the_next_valence_band_eV": 0.11}, "ground_state": {"method": "r²SCAN+rVV10", "program": "dft", "energy_above_hull_meV_per_atom": 41, "magnetic_order": "none"}, "notes_on_the_results": {"notes": ["The remaining notes are on the crystal's structure and ground state.", "The crystal's relaxation moved far from the starting structure."]}, "run_times": {"this_property": ["r²SCAN+rVV10 single point with band energies, 5 runs (13 atoms, 24 k-points): from 9 s (bands at 42 k-points) to 33 s (bands at 273 k-points) on 16 vCPUs, summing to 1.7 min.", "BoltzTraP2, band interpolation and Boltzmann transport (13 atoms, 8 bands, 564 irreducible k-points): 4 s on 4 vCPUs (AMD EPYC).", "Together these used 28 vCPU-minutes."]}}